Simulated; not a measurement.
{"formula": "Be2Si2As3P", "space_group": "C2", "property": "point defect", "of": {"defect": "P vacancy"}, "method": {"name": "r²SCAN supercell at one k-point, searched from several starting structures in PBEsol, corrected for its size, and set against HSE06's band edges", "program": "VASP 6.6.1, with our DFT code for the band edges and the permittivity, and pydefect 0.10.1 for the correction", "known_error": "Seven anion vacancies' levels were 0.6 eV from measured ones on average; formation energies were 0.5 eV off for Schottky and Frenkel pairs, nearly all in halides, and a like calculation of neutral oxygen vacancies was 0.8 eV off."}, "notes": ["Charges from +3 to −1 were calculated, in a supercell of 48 atoms whose images lie 9.9 Å apart. There, at one mean-value k-point, away from Γ, VASP relaxed twelve defect structures with PBEsol, and then, with r²SCAN, the best at each charge that the defect held. A relaxation stops, often at its first step in the second functional, once it is predicted to gain under 4 meV more in the first or 8 meV in the second, and that gain is counted. One that runs out of steps may have up to 50 meV left. The size correction (after Kumagai and Oba) uses a static permittivity of 10.3 to 10.7 by axis.", "The remaining notes are on the crystal's structure and ground state.", "The gap in r²SCAN is typically 20 to 30% too narrow, by our tests."], "caution": "Some of these results are doubtful; see the notes after them.", "structure": {"cell": {"a": 11.766, "b": 5.283, "c": 5.275, "beta": 116.52}, "sites": [["Be", "4c", 0.1219, 0, 0.8638], ["Si", "4c", 0.1232, 0.5138, 0.379], ["As", "2a", 0, 0.2419, 0], ["As", "4c", 0.25, 0.2577, 0.7682], ["P", "2b", 0, 0.7697, 0.5]], "relaxed_in": "r²SCAN", "starting_structure": "a calculated one from the Open Quantum Materials Database"}, "values": {"host_band_gap_eV": 1.6, "stable_charges": [1, 0, -1], "transition_levels": [{"charges": "+1/0", "above_valence_band_eV": 0.95, "below_conduction_band_eV": 0.66}, {"charges": "0/-1", "above_valence_band_eV": 1.49, "below_conduction_band_eV": 0.11}], "formation_energy_with_fermi_level_at_valence_band_top_eV": {"+1": 1.69, "0": 2.63, "-1": 4.13}, "formation_energy_with_fermi_level_in_mid_gap_eV": 2.49, "growth_for_these_energies": {"favours_the_defect": "most", "chemical_potentials_from_elements_at_0_K_eV": {"P": -0.91}, "in_equilibrium_with": ["elemental Be", "elemental Si", "solid BeSiP₂ from the Materials Project"]}, "opposite_growth": {"chemical_potentials_from_elements_at_0_K_eV": {"P": -0.31}, "in_equilibrium_with": ["elemental As", "solid BeSiAs₂ from the Materials Project", "solid BeSiP₂ from the Materials Project"], "adds_to_formation_energy_eV": 0.59}, "unpaired_electrons": {"+1": 0, "0": 1, "-1": 0}, "capture_of_a_carrier": {"charge_before": 0, "captures": "hole", "zero_phonon_line_eV": 0.95, "relaxation_energy_eV": 0.14, "mean_phonon_energy_meV": 33, "huang_rhys_factor": 4.3, "classical_barrier_to_nonradiative_capture_eV": 1.11, "emission_peak_if_radiative_eV": 0.8, "emission_width_at_300_K_eV": 0.22}}, "ground_state": {"method": "r²SCAN", "program": "our DFT code", "energy_above_hull_meV_per_atom": 4, "magnetic_order": "none"}, "notes_on_the_results": {"notes": ["Aligned by the mean electrostatic potential, HSE06's valence-band top lies 0.26 eV below r²SCAN's, and its conduction-band bottom 0.09 eV above r²SCAN's, whose gap is 1.25 eV with the supercell's settings. Unless it is said below, a deep level stays put while those edges move, so its depth changes by that edge's shift.", "At a charge of +1, its 2 nearest Be (at first 2.18 Å away) move about 0.35 Å outwards, and its 2 nearest Si (at first 2.27 Å away) move about 0.2 Å inwards. At a charge of 0, with one unpaired electron and 46% of the atoms' spin on two Si, its 2 nearest Be (at first 2.18 Å away) move about 0.3 Å outwards, and its 2 nearest Si (at first 2.27 Å away) move about 0.2 Å inwards. At a charge of −1, its 2 nearest Be (at first 2.18 Å away) move by up to 0.3 Å outwards and 0.3 Å inwards, and its 2 nearest Si (at first 2.27 Å away) move about 0.3 Å inwards.", "These energies put the crystal 4 meV per atom above its competing phases of other formulas, which is within the functional's error, so it is taken as level with them, which narrows the chemical potentials' range or fixes them.", "At a charge of 0 the defect can capture a hole from the valence-band top, which frees 0.95 eV. The atoms then move, by 2.2 amu^½ Å in mass-weighted distance, and give 0.14 eV to phonons, so the emission peaks at 0.80 eV. By the forces that set off that motion, the phonons' mean energy is 33 meV, and so the Huang–Rhys factor is 4.3. That makes the band 0.16 eV wide at half its height in the cold, and 0.22 eV at 300 K. The two states' parabolas cross 1.1 eV up, which is the classical barrier to capture without light. Any error in HSE06's gap passes into these energies. Stiff modes rule the phonons' mean energy, so the Huang–Rhys factor is a lower bound. In our tests in GaN, this method's emission peaks were 0.15 to 0.9 eV too low.", "The level (0/−1) lies so near the conduction-band bottom that the charge −1 may not be stable."]}, "run_times": {"this_property": ["Our DFT code, r²SCAN single point (8 atoms, 60 k-points): 9 s on 4 vCPUs (AMD EPYC).", "Our DFT code, HSE06 single point with band energies, 2 runs (8 atoms, 5×5×5 k-mesh, bands at 1 k-point): 63 to 67 s each on 16 vCPUs (AMD EPYC).", "Our DFT code, r²SCAN single point with band energies (8 atoms, 128 k-points, bands at 4 k-points): 13 s on 4 vCPUs (AMD EPYC).", "Our DFT code, r²SCAN DFPT Γ-point phonons, permittivity and Born charges with their ground state (8 atoms, 147 k-points, 9×9×9 k-mesh for the density and further k-points of its own for the field's response): 96 s on 16 vCPUs (AMD EPYC).", "pydefect, finite-size charge corrections, 13 runs: 2 to 3 s each on 4 vCPUs (AMD EPYC), summing to 32 s.", "Its runs, timed or not, include those on the perfect crystal, and any on an element, but not those behind its hull of competing phases."]}}